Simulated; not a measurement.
{"formula": "CrPSeS3", "space_group": "C2/m", "property": "phonon spectrum", "method": {"name": "harmonic phonons by finite displacements in r²SCAN+rVV10", "program": "The DFT code for the forces and phonopy 4.13 for the interpolation, with our own scripts for the force constants and sums", "known_error": "In our tests of r²SCAN on magnetic insulators, mostly with a U, the highest optical frequency at Γ, without any longitudinal shift, was typically 1% from the measured one and at worst 35% (17 crystals), and the entropy, which lacks the spins' part, up to 22% too low (4)."}, "notes": ["The force constants are from frozen waves at 6 distinct wavevectors, on a superlattice that is at least 12 Å across.", "The LO–TO splitting is from Born charges and ε∞ found by perturbation theory with PBEsol+U, on the crystal as relaxed in PBEsol+U, with a U of 2.8 eV on Cr, so the longitudinal modes and the highest frequency are less sure than the rest.", "The optical frequencies at Γ are without the shift of the longitudinal modes.", "The sums over the modes are given whether or not the crystal survives to each temperature, and leave out anharmonicity, thermal expansion and the spins' part.", "An instability between the calculated wavevectors could be missed, as could a weak one to a uniform strain.", "The Debye temperature is that of a Debye spectrum with the same mean frequency, and can lie far from the usual one, which rests on the sound waves.", "The dispersion's lines are in the reciprocal axes of the conventional cell, and run from Γ up to the wave that doubles the primitive cell. A point with * is interpolated, which is least sure for the lowest branches, and can make a real mode imaginary. At ζ = 0 the longitudinal modes have their shift for that direction.", "Wavevectors q are in the reciprocal axes of the conventional cell.", "The remaining notes are on the crystal's structure and ground state.", "Without a U, the gap in r²SCAN+rVV10 of a compound with moments on an open d shell can be several times too narrow.", "r²SCAN+rVV10 can choose the wrong magnetic order, or give one to a crystal that really has none."], "caution": "Some of these results are doubtful; see the notes after them.", "values": {"has_imaginary_modes": false, "highest_frequency_cm-1": 600, "optical_frequencies_at_gamma_cm-1": [86, 101, 114, 136, 149, 152, 153, 160, 181, 190, 193, 199, 200, 222, 227, 229, 230, 261, 266, 272, 280, 291, 306, 328, 335, 355, 361, 465, 479, 520, 528, 577, 585], "highest_longitudinal_frequency_at_gamma_cm-1": 600, "frequencies_at_zone_boundary_cm-1": {"q = (0, 0, 1/2)": [29, 31, 55, 88, 100, 114, 128, 148, 152, 156, 157, 184, 190, 191, 199, 202, 219, 227, 227, 230, 262, 265, 272, 279, 289, 306, 329, 333, 357, 362, 464, 482, 519, 534, 583, 584], "q = (1/2, 1/2, 0)": [57, 64, 72, 98, 100, 110, 120, 120, 150, 165, 168, 176, 188, 188, 204, 206, 216, 232, 236, 243, 261, 264, 277, 287, 288, 304, 327, 328, 350, 359, 476, 479, 524, 528, 575, 593], "q = (1, 0, 0)": [59, 95, 96, 99, 100, 109, 114, 136, 138, 150, 161, 174, 181, 195, 203, 222, 227, 229, 235, 245, 269, 272, 285, 287, 288, 303, 317, 323, 349, 353, 468, 498, 526, 539, 568, 584], "q = (1/2, 1/2, 1/2)": [61, 71, 72, 100, 101, 107, 117, 124, 154, 161, 169, 179, 186, 192, 200, 207, 218, 230, 236, 242, 261, 262, 277, 286, 289, 303, 327, 327, 350, 358, 475, 480, 523, 530, 583, 583], "q = (1, 0, 1/2)": [69, 96, 99, 103, 106, 107, 111, 141, 146, 147, 161, 168, 179, 200, 200, 221, 224, 230, 234, 244, 262, 274, 285, 286, 289, 303, 321, 322, 347, 350, 472, 495, 528, 532, 575, 578]}, "dispersion_cm-1": {"(ζ, 0, 0)": {"ζ = 0": [0, 0, 0, 86, 101, 114, 136, 149, 152, 156, 160, 181, 190, 193, 199, 201, 222, 227, 230, 234, 261, 266, 272, 282, 291, 306, 335, 335, 355, 361, 479, 492, 520, 537, 577, 585], "ζ = 1/2*": [34, 54, 80, 95, 102, 121, 128, 135, 141, 154, 160, 178, 186, 195, 200, 207, 224, 225, 230, 250, 261, 271, 278, 285, 291, 300, 328, 329, 349, 361, 474, 495, 523, 538, 571, 586], "ζ = 1": [59, 95, 96, 99, 100, 109, 114, 136, 138, 150, 161, 174, 181, 195, 203, 222, 227, 229, 235, 245, 269, 272, 285, 287, 288, 303, 317, 323, 349, 353, 468, 498, 526, 539, 568, 584]}, "(0, ζ, 0)": {"ζ = 0": [0, 0, 0, 86, 101, 114, 138, 149, 152, 153, 160, 181, 190, 193, 199, 200, 222, 227, 229, 230, 264, 266, 272, 280, 291, 313, 328, 335, 355, 361, 465, 479, 520, 528, 577, 600], "ζ = 1/2*": [48, 76, 86, 87, 101, 105, 123, 131, 141, 142, 167, 185, 186, 194, 208, 213, 215, 230, 239, 242, 261, 267, 273, 278, 291, 314, 323, 329, 352, 357, 464, 486, 526, 526, 575, 593], "ζ = 1": [59, 95, 96, 99, 100, 109, 114, 136, 138, 150, 161, 174, 181, 195, 203, 222, 227, 229, 235, 245, 269, 272, 285, 287, 288, 303, 317, 323, 349, 353, 468, 498, 526, 539, 568, 584]}, "(0, 0, ζ)": {"ζ = 0": [0, 0, 0, 86, 101, 114, 136, 149, 152, 154, 160, 181, 190, 193, 199, 200, 222, 227, 230, 230, 261, 266, 272, 280, 291, 306, 329, 335, 355, 362, 466, 479, 520, 530, 577, 585], "ζ = 1/4*": [20, 21, 38, 87, 101, 114, 132, 149, 152, 154, 159, 182, 190, 192, 199, 201, 220, 227, 228, 230, 263, 264, 272, 280, 290, 306, 329, 334, 356, 362, 465, 481, 520, 532, 579, 585], "ζ = 1/2": [29, 31, 55, 88, 100, 114, 128, 148, 152, 156, 157, 184, 190, 191, 199, 202, 219, 227, 227, 230, 262, 265, 272, 279, 289, 306, 329, 333, 357, 362, 464, 482, 519, 534, 583, 584]}}, "density_of_states": {"bin_width_cm-1": 40, "percent_of_modes": [1, 5, 12, 10, 12, 14, 10, 8, 10, 1, 0, 3, 3, 5, 6]}, "mean_frequency_cm-1": 259, "mean_frequency_by_element_cm-1": {"Cr": 232, "P": 391, "Se": 165, "S": 256}, "debye_temperature_of_the_mean_frequency_K": 497, "widest_gap_cm-1": 102, "branch_groups": [{"branches": 28, "range_cm-1": [0, 335], "kinetic_energy_percent": {"S": 51, "Cr": 20, "Se": 20}}, {"branches": 2, "range_cm-1": [347, 362], "kinetic_energy_percent": {"S": 68, "P": 12, "Cr": 10}}, {"branches": 2, "range_cm-1": [464, 498], "kinetic_energy_percent": {"P": 65, "S": 29}}, {"branches": 2, "range_cm-1": [519, 539], "kinetic_energy_percent": {"P": 52, "S": 47}}, {"branches": 2, "range_cm-1": [568, 600], "kinetic_energy_percent": {"P": 60, "S": 39}}], "zero_point_energy_meV_per_atom": 48.2, "vibrational_free_energy_meV_per_atom": {"50 K": 48, "100 K": 46, "200 K": 32, "298 K": 10, "600 K": -97, "1000 K": -298}, "vibrational_entropy_J_per_K_mol_atoms": {"50 K": 2.1, "100 K": 7.3, "200 K": 17.6, "298 K": 25.6, "600 K": 41.6, "1000 K": 54.0}, "isochoric_heat_capacity_J_per_K_mol_atoms": {"50 K": 4.3, "100 K": 11.1, "200 K": 18.5, "298 K": 21.4, "600 K": 23.9, "1000 K": 24.6}, "isochoric_specific_heat_at_298_K_J_per_g_K": 0.498, "mean_on_site_force_constant_N_per_m": {"Cr": 189, "P": 336, "Se": 160, "S": 158}, "rms_displacement_along_one_axis_at_298_K_Å": {"Cr": 0.092, "P": 0.093, "Se": 0.096, "S": 0.106}, "rms_displacement_along_one_axis_at_0_K_Å": {"Cr": 0.043, "P": 0.047, "Se": 0.042, "S": 0.053}, "rms_displacement_by_axis_at_298_K_Å": {"Cr": {"a": 0.08, "b": 0.085, "c": 0.109}, "P": {"a": 0.079, "b": 0.093, "c": 0.105}, "Se": {"a": 0.091, "b": 0.096, "c": 0.102}, "S": {"a": 0.097, "b": 0.102, "c": 0.116}}}, "structure": {"cell": {"a": 11.005, "b": 7.405, "c": 6.162, "beta": 92.78}, "sites": [["Cr", "4g", 0, 0.2493, 0], ["P", "4i", 0.2059, 0, 0.8392], ["Se", "4i", 0.1304, 0, 0.1711], ["S", "4i", 0.394, 0, 0.8056], ["S", "8j", 0.135, 0.2298, 0.7072]], "relaxed_in": "r²SCAN+rVV10", "starting_structure": "a calculated one from the Open Quantum Materials Database"}, "ground_state": {"method": "r²SCAN+rVV10", "program": "dft", "energy_above_hull_meV_per_atom": 3, "magnetic_order": "antiferromagnetic", "kind_of_order_is_decided_in_this_method": false}, "notes_on_the_results": {"notes": ["The zone's boundary is listed only where a wave doubles the cell. The softest mode there has 36% of its kinetic energy on S, 32% on Se, 21% on Cr and 12% on P, and moves the atoms mostly along b.", "The displacements are rough, since they rest on long waves that slide layers, chains or molecules past one another.", "The forces are those of its calculated antiferromagnetic order at 0 K.", "The remaining notes are on the crystal's structure and ground state.", "The magnetic order is undecided, since the lowest states are too close to rank with confidence."]}, "run_times": {"this_property": ["r²SCAN+rVV10 single point, 92 runs (spin-polarised): from 13 s (24 atoms, 64 k-points) to 2.3 min (48 atoms, 32 k-points) on 16 vCPUs, summing to 66 min.", "PBEsol+U single point (24 atoms, 18 k-points, spin-polarised): 23 s on 4 vCPUs (AMD EPYC).", "PBEsol+U relaxation, 2 runs (24 atoms, spin-polarised): 10 s (18 k-points, 9 steps) and 20 s (96 k-points, 2 steps) on 16 vCPUs.", "PBEsol+U single point with band energies, 2 runs (24 atoms, 96 k-points, spin-polarised): 34 s (bands at 50 k-points) and 36 s (bands at 36 k-points) on 16 vCPUs (Intel Xeon).", "PBEsol+U DFPT permittivity and Born charges with their ground state (24 atoms, 50 k-points, further k-points of its own for the field's response, spin-polarised): 71 s on 16 vCPUs (AMD EPYC).", "phonopy, phonon spectrum and thermal properties from given force constants (12 atoms): 3 s on 4 vCPUs (AMD EPYC).", "phonopy, phonon density of states from given force constants (12 atoms): 2 s on 4 vCPUs (AMD EPYC).", "phonopy, phonon dispersion from given force constants (12 atoms): 1 s on 4 vCPUs (AMD EPYC).", "Together these used 18 vCPU-hours."]}}